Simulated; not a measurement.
{"formula": "Sc6MnSb2", "space_group": "P-62m", "property": "magnetocrystalline anisotropy and orbital moments", "method": {"name": "r²SCAN with spin–orbit coupling, in the projected form, by second variation, summed by tetrahedra", "program": "dft", "known_error": "On 20 ferromagnetic metals in our tests, given their measured structures and orders, it had the measured easy direction for 16 and the anisotropy constant within a factor of two for 10, but another order can reverse its sign. r²SCAN has no unique form for spins that can tilt. On 60 random magnets with small cells, in the DFT code but with smearing, older PAW data and coarser k-meshes, the spin–orbit part in its multicollinear form, which we trust less, differed from the projected form's by a median of 21%, and had the other sign for 6. In the projected form, second variation came within 10% of self-consistent runs for 56 of the 58 of those that had both."}, "notes": ["The anisotropy is for 0 K, and includes the dipolar energy. We haven't tested the orbital moments against measurements.", "An element's sites are numbered as they come in the structure.", "The remaining notes are on the crystal's structure and ground state.", "r²SCAN can give a metal moments that are too large, or that the real one lacks, and can choose the wrong order."], "caution": "Some of these results are doubtful; see the notes after them.", "structure": {"cell": {"a": 7.59, "c": 4.122}, "sites": [["Sc", "3f", 0.4004, 0, 0], ["Sc", "3g", 0.7629, 0, 0.5], ["Mn", "1a", 0, 0, 0], ["Sb", "2d", "1/3", "2/3", 0.5]], "relaxed_in": "r²SCAN", "starting_structure": "a calculated one, made by putting other elements into a structure from the Materials Project or the Crystallography Open Database and relaxing it with the learned potential PET-OMat"}, "values": {"anisotropy_constant_MJ_per_m3": 0.0009, "anisotropy_energy_meV_per_magnetic_atom": 0.0012, "easy_axis": "c", "direction_is_clear_of_the_k_point_error": false, "spin_magnetisation_T": 0.07, "orbital_moments_μB": {"spins along c": {"Sc1": -0.01, "Sc2": -0.003, "Mn": 0.008}, "spins along a": {"Sc1": -0.006, "Sc2": -0.004, "Mn": 0.008}}}, "ground_state": {"method": "r²SCAN", "program": "dft", "energy_above_hull_meV_per_atom": 0, "magnetic_order": "ferrimagnetic"}, "notes_on_the_results": {"notes": ["Spin–orbit coupling is added to the collinear state by second variation. In r²SCAN the spin moments within atomic spheres are Sc1 0.46, Sc2 0.42, Mn −3.46 μB. The magnetic atoms are taken to be those of Mn.", "The easy axis comes out as c. Spins at right angles to it, along a, cost 0.0012 meV per magnetic atom more, so K = 0.0009 MJ/m³, to within about 0.0058 from the k-points and how they are summed. K is too near its error, so which direction is easier isn't settled.", "In meV per magnetic atom, the energy along a less that along c is made of −0.0077 from spin–orbit coupling in second variation with smearing, +0.0073 from removing the smearing and +0.0015 from the dipolar fields between the atoms (without a sample's shape). Half the change in each element's spin–orbit energy is Sc +0.0032, Mn −0.0373, Sb +0.0266. That splits what two elements cause together equally between them, and would add up to the first part if second order were exact. The shares leave out what removing the smearing adds, so they are at best a rough guide to which element causes the anisotropy.", "Orbital moments are means over a site's atoms, projected on orthogonalised (Löwdin) atomic orbitals, in second variation, and positive where parallel to the atom's spin.", "The anisotropy field 2|K|/M would be 0.0335 T and the hardness 0.49, but no field, magnetic hardness or energy product is given as a value, since K's sign isn't settled.", "The elements' parts nearly cancel, so second variation may be far off a self-consistent result.", "The dipolar part is summed over the spin density of the run without spin–orbit coupling. It leaves out each atom's field on itself, taking an atom to be all the points that lie nearest to it. With touching spheres as the atoms, it would be −0.0046 meV per magnetic atom, in place of +0.0015.", "In its projected form, r²SCAN sees the spin density only along the direction that is being tested, so a tilt of the spins away from that direction has no exchange field.", "The finest k-mesh has 1,800 points. The directions' energies are summed on it by tetrahedra, which have no smearing but converge more slowly with the k-mesh. The density, the spin and orbital moments and the elements' shares have a Gaussian smearing of 0.1 eV. The PAW data and the cutoff, of 528 eV, are the defaults of the DFT code."]}, "run_times": {"this_property": ["r²SCAN single point (9 atoms, 225 k-points, spin-polarised): 61 s on 4 vCPUs (Intel Xeon).", "NumPy and SciPy, dipolar sum over the spin density: 10 s on 4 vCPUs (Intel Xeon).", "r²SCAN single point with force-theorem magnetic anisotropy, continued from the converged state (9 atoms, 225 k-points, 1,800-point k-mesh for the non-self-consistent bands, spin-polarised): 7.8 min on 4 vCPUs (Intel Xeon).", "Together these used 36 vCPU-minutes."]}}